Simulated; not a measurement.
{"formula": "MgTiO3", "space_group": "R-3", "property": "point defect", "of": {"defect": "F on O's site"}, "method": {"name": "HSE06 supercell at one k-point, with the atoms held where r²SCAN left them after a search in PBEsol, and corrected for its size", "program": "VASP 6.6.1, with our DFT code for the band gap and the permittivities, and pydefect 0.10.1 for the correction", "known_error": "Twenty donors' levels were 0.13 eV from measured ones on average, but the eight deeper than 0.1 eV were 0.3 off and the worst 1.2."}, "notes": ["Charges from +1 to −1 were calculated, in a supercell of 80 atoms whose images lie 10.1 Å apart. There, at one mean-value k-point, away from Γ, VASP relaxed eight defect structures with PBEsol, and then, with r²SCAN, the best at each charge that the defect held. A relaxation stops, often at its first step in the second functional, once it is predicted to gain under 4 meV more in the first or 8 meV in the second, and that gain is counted. One that runs out of steps may have up to 50 meV left. The size correction (after Kumagai and Oba) uses a static permittivity of 12 to 21 by axis.", "Only the nearest neighbours are listed, so longer bonds may be left out.", "In such a compound of Ti, HSE06's gap may be too wide as well as too narrow, and the levels' depths err with it.", "The remaining notes are on the crystal's structure and ground state.", "In a wide-gap oxide of Ti, V, Nb, Ta, Mo or W, the gap in r²SCAN is typically 0 to 15% below the measured edge of absorption, by our tests."], "structure": {"cell": {"a": 5.054, "c": 13.879}, "sites": [["Mg", "6c", 0, 0, 0.1454], ["Ti", "6c", 0, 0, 0.356], ["O", "18f", 0.0177, 0.3717, 0.92]], "relaxed_in": "r²SCAN", "starting_structure": "a measured one from the Crystallography Open Database"}, "values": {"host_band_gap_eV": 5.31, "stable_charges": [1, 0], "further_charges_may_be_stable": true, "transition_levels": [{"charges": "+1/0", "above_valence_band_eV": 4.21, "below_conduction_band_eV": 1.1}]}, "ground_state": {"method": "r²SCAN", "program": "our DFT code", "energy_above_hull_meV_per_atom": 0, "magnetic_order": "none"}, "notes_on_the_results": {"notes": ["VASP then ran HSE06 on two of the defect's structures and on the perfect cell, with the atoms held. Those are the states that were stable in r²SCAN or might become so, and the hybrid hasn't tested any other charge. The valence-band top is the perfect cell's highest level, moved by r²SCAN's step from its k-point to the true top, and the gap of 5.3 eV is HSE06's by our DFT code.", "As the Fermi level rises through the gap, the defect's charge goes from +1 to 0. (+1/0) lies 4.21 eV above the valence-band top and 1.10 eV below the conduction-band bottom. No negative state was found to be stable in the gap (but no starting structure put a second electron into the first one's distortion).", "Counting from the valence-band top, the study from r²SCAN's energies, in the same gap, has (+1/0) at 4.02 eV. That study's energy at a charge of 0 isn't plain r²SCAN's, whose self-interaction tends to spread a carrier. The trapped electron's energy is taken from its orbital, as calculated in the same structure without that carrier.", "At a charge of +1, it has 2 Mg at 2.04 to 2.23 Å and 2 Ti at 2.11 to 2.29 Å, where O had 2 Ti at 1.86 to 2.10 Å and 2 Mg at 2.05 to 2.15 Å. At a charge of 0, with one unpaired electron and 80% of the atoms' spin on one Ti, it has 2 Mg at 2.02 to 2.15 Å and 2 Ti at 2.13 to 2.28 Å, where O had 2 Ti at 1.86 to 2.10 Å and 2 Mg at 2.05 to 2.15 Å.", "With self-interaction taken out, the study in r²SCAN traps an electron 1.29 eV from the conduction-band bottom, at a charge of 0. Methods can differ by half an eV or more on such a carrier, even on one structure."]}, "run_times": {"this_property": ["Our DFT code, r²SCAN single point (10 atoms, 98 k-points): 4 s on 4 vCPUs (AMD EPYC).", "Our DFT code, HSE06 single point with band energies (10 atoms, 4×4×4 k-mesh, bands at 4 k-points): 26 s on 16 vCPUs (AMD EPYC).", "Our DFT code, r²SCAN single point with band energies (10 atoms, 6×6×6 k-mesh, bands at 4 k-points): 7 s on 4 vCPUs (AMD EPYC).", "Our DFT code, r²SCAN DFPT Γ-point phonons, permittivity and Born charges with their ground state (10 atoms, 98 k-points, 98-point k-mesh for the density and further k-points of its own for the field's response): 7 s on 16 vCPUs (AMD EPYC).", "pydefect, finite-size charge corrections, 13 runs: 1 to 3 s each on 4 vCPUs (AMD EPYC), summing to 31 s.", "Its runs, timed or not, include those on the perfect crystal, and the semilocal search for the defect's structures."]}}